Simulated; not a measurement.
{"formula": "Na2Ag2CaCl6", "space_group": "C2/m", "property": "band gap", "method": {"name": "HSE06, without phonons or spin–orbit coupling, but for the values that name the coupling", "program": "dft"}, "notes": ["HSE06's band edges were sought on its k-mesh, at points where the ground state's bands lie at or near their edges, and where its own levels pointed to a narrower gap. So a place that symmetry doesn't fix is usually taken from those bands, and is only rough.", "Coordinates of k are in the reciprocal axes of the conventional cell."], "caution": "The crystal's structure or ground state is in some doubt; see the notes after the results.", "structure": {"cell": {"a": 6.922, "b": 11.901, "c": 6.59, "beta": 110.21}, "sites": [["Na", "4g", 0, 0.3365, 0], ["Ag", "4h", 0, 0.1699, 0.5], ["Ca", "2a", 0, 0, 0], ["Cl", "4i", 0.242, 0, 0.7533], ["Cl", "8j", 0.2402, 0.1676, 0.246]], "relaxed_in": "r²SCAN+rVV10", "starting_structure": "a calculated one from the Alexandria database"}, "values": {"band_gap_eV": 4.59, "gap_type": "indirect", "valence_top_at": "near k = (0.56, 0, −0.64)", "conduction_bottom_at": "Γ", "least_direct_gap_eV": 4.77, "least_direct_gap_at": "Γ", "band_gap_with_spin_orbit_eV": 4.57}, "ground_state": {"method": "r²SCAN+rVV10", "program": "dft", "energy_above_hull_meV_per_atom": 29, "band_gap_eV": 3.58, "magnetic_order": "none"}, "notes_on_the_results": {"notes": ["The gap with spin–orbit coupling is HSE06's, less the 0.02 eV that the coupling takes from the gap in r²SCAN on this structure.", "The remaining notes are on the crystal's structure and ground state.", "The crystal's relaxation moved far from the starting structure."], "on_the_method": {"known_error": "In our tests on ten ionic halides to which it gave 4 to 6 eV, HSE06 was 1.1 to 2.6 eV narrower than the measured band gap."}}, "run_times": {"this_property": ["HSE06 single point with band energies (11 atoms, 3×3×3 k-mesh, bands at 8 k-points): 12 s on 16 vCPUs (AMD EPYC).", "r²SCAN single point, 2 runs (11 atoms): 16 s (36 k-points) and 48 s (180 k-points) on 4 vCPUs (Intel Xeon).", "r²SCAN single point with band energies (11 atoms, 36 k-points, bands at 98 k-points): 6 s on 16 vCPUs (AMD EPYC).", "r²SCAN single point with band energies, 2 runs (11 atoms, 36 k-points): 20 s (bands at 42 k-points) and 28 s (bands at 37 k-points) on 4 vCPUs (Intel Xeon).", "r²SCAN+SOC single point with band energies (11 atoms, 36 k-points, with a search for the band edges over many further k-points): 10 s on 16 vCPUs (AMD EPYC).", "Together these used 15 vCPU-minutes.", "Of these, the runs added for a study of the band edges with spin–orbit coupling (methods run: r²SCAN, r²SCAN+SOC) used 12 vCPU-minutes.", "A calculation may also rest on runs that weren't added for it."]}}